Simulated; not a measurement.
{"formula": "NbRh5Zn4", "space_group": "P4/mmm", "property": "optical response and colour of a metal", "method": {"name": "r²SCAN", "program": "dft", "known_error": "In our tests on 21 metals, its reflectance near 633 nm missed the measured one by 4 percentage points in the median, but by 19 to 28 in copper, TiN and AuAl₂, and in an earlier test by 38 in VN."}, "notes": ["The spectrum is that of independent particles, without local fields or spin–orbit coupling. The free electrons' damping isn't calculated, but taken as 0.1 eV. The transitions between bands are smeared by 0.1 eV, and their lifetimes, which would smooth peaks and dips, are left out.", "A reflectance is a flat surface's at normal incidence, and the colour is that of its mirror reflection in daylight. They and ε are means over polarisations. The film is free-standing and has that mean ε, and the sunlight is AM1.5G. The sphere is far smaller than the wavelength, and a value for a range is a mean over photon energy.", "The lowest plasmon is taken as the first energy at which ε₁ rises through zero with an ε₂ under 2, or under 5 if that zero is sharp. The strongest peak of energy loss can lie far higher. Over 8 eV ε₁ often grazes zero, so the plasmon can be many eV wide, and another zero could have counted. Its energy hasn't been tested against measurement."], "values": {"unscreened_plasma_energy_of_free_electrons_eV": 4.38, "least_unscreened_plasma_energy_over_polarisations_eV": 3.7, "polarisation_of_plasmon_and_onset": "across c", "lowest_plasmon_eV": 12.88, "interband_onset_eV": null, "reflectance_percent": {"450 nm": 50, "550 nm": 53, "633 nm": 52, "650 nm": 53}, "permittivity_at_633_nm": {"ε1": 1.2, "ε2": 20}, "interband_ε2": {"0.5 eV": 76, "0.75 eV": 48, "1 eV": 29, "1.25 eV": 22, "1.5 eV": 21, "2 eV": 19, "3 eV": 15, "5 eV": 8.2}, "colour_CIELAB": {"L*": 78, "a*": -1, "b*": 2, "C*": 3}, "sunlight_absorbed_by_an_opaque_piece_percent": 41, "daylight_through_a_10_nm_film_percent": 23, "width_of_hyperbolic_range_eV": 0.0, "absorption_of_a_small_sphere_in_water_um2_per_um3": {"400 to 700 nm": 14, "700 to 1350 nm": 5.9}, "mean_interband_ε2_from_800_to_2500_nm": 35}, "structure": {"cell": {"a": 3.071, "c": 14.743}, "sites": [["Nb", "1a", 0, 0, 0], ["Rh", "1d", 0.5, 0.5, 0.5], ["Rh", "2h", 0.5, 0.5, 0.1047], ["Rh", "2h", 0.5, 0.5, 0.303], ["Zn", "2g", 0, 0, 0.2103], ["Zn", "2g", 0, 0, 0.4027]], "relaxed_in": "r²SCAN", "starting_structure": "a calculated one from the Alexandria database"}, "ground_state": {"method": "r²SCAN", "program": "dft", "energy_above_hull_meV_per_atom": 94, "magnetic_order": "none"}, "notes_on_the_results": {"notes": ["The free electrons' plasma energy is 4.38 eV (4.7 across c and 3.7 along c). The plasmon is given for light polarised across c, where the crystal conducts best. That polarisation's ε₁ first rises through zero at 1.48 eV, but with an ε₂ of 23 that is too damped to count as a plasmon. The lowest zero that is sharp, or has little loss, is the plasmon at 12.88 eV.", "For light polarised across c, the ε₂ of the transitions between bands is already over 1 at 0.3 eV, the lowest energy that is looked at, so no onset is given. A clear window, in which it stays under 1 just above the plasmon, is looked for only where the plasmon lies under 5 eV.", "At 633 nm, depending on the polarisation, it reflects 54% across c and 50% along c, a contrast of 4 points.", "The absorption of a small sphere of it in water has no strong, clear peak between 0.5 and 5 eV, but rises to 60 μm² per μm³ by 5 eV. The sphere's plasmon needs ε₁ near −3.5 and a small ε₂.", "From 2.62 eV to 3.46 eV, ε₁ is negative for one polarisation and positive for another, and that is the widest of several such stretches. But to count as hyperbolic it has to be larger in size than ε₂ in both, and no such range is 0.05 eV wide. Within that stretch it comes nearest at 3.27 eV, where ε is −1.9 + 14i across c and 1.8 + 12i along c."]}, "run_times": {"this_property": ["r²SCAN single point with independent-particle optics (10 atoms, 392 k-points, 149 bands, k·p interpolation between the k-points): 1.7 min on 4 vCPUs (AMD EPYC)."]}}